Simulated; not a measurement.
{"series": "cyclo[CH2CHCHCHCH2CHCHCH]* → cyclo[CH2CHCHCHCHCHCHCH]* + H*, on the clean faces of conductors", "what_changes": "the face", "about": "These values are gathered from the members' own records, and the series may have further members that aren't given here. A pair of members is compared in the methods that have both. The methods disagree on it if two put it in opposite orders, each by more than any stated margin, and it's otherwise too close to tell if one is within that margin. Signs are counted likewise. A percentage is null where the mean size is within the margin. Agreement between methods doesn't show that they're right.", "quantities": [{"quantity": "the reaction's energy, in eV", "methods_and_checks": ["Plane-wave PAW DFT. rev-vdW-DF2 made the structures and vibrations, from starts that learned potentials proposed, and r²SCAN+rVV10, optB88-vdW and RPBE are single points on those structures. optB88-vdW is close kin to rev-vdW-DF2, so their agreement shows little, and RPBE has no dispersion, so it binds large fragments too weakly. A star marks what is adsorbed. Each fragment is alone in its cell on a clean face, where a film that grows is crowded and rough. Energies are electronic, with no zero-point energy unless they say so. Against 9 binding energies of H, O and small molecules on Ru, Rh and Ir, derived from measurements, the mean absolute error was 0.33 eV (29% of the mean size) in rev-vdW-DF2, 0.49 (43%) in r²SCAN+rVV10, 0.33 (29%) in optB88-vdW and 0.29 (25%) in RPBE. In rev-vdW-DF2, all of them were too strong. RPBE's error is mostly that of NH₃ and two alkanes, which it binds too weakly or not at all. In rev-vdW-DF2, 7 differences between them of over 0.2 eV (0.61 on average) were 25% off, and 100% had the right sign. So rev-vdW-DF2 missed our pass mark (0.2 eV and 25%, with differences under 50% off and 85% right in sign). Trends between faces are barely tested. No measured case had a halogen, a precursor or a large ligand, or was on Mo or a compound."], "members": [{"member": "PtSi(011)", "rev-vdW-DF2": 0.1, "r²SCAN+rVV10": 0.05, "optB88-vdW": 0.13, "RPBE": 0.16}, {"member": "θ-CuAl₂(001)", "rev-vdW-DF2": 0.44, "r²SCAN+rVV10": 0.56, "optB88-vdW": 0.35, "RPBE": 0.49}], "agreement": {"margin": 0.05, "all methods but RPBE": {"on_each_member's_sign": {"agree": 1, "disagree": 0, "too_close_to_tell": 1}, "on_each_pair's_order": {"agree": 1, "disagree": 0}}, "all methods": {"on_each_member's_sign": {"agree": 1, "disagree": 0, "too_close_to_tell": 1}, "on_each_pair's_order": {"agree": 1, "disagree": 0}}, "r²SCAN+rVV10 against rev-vdW-DF2": {"on_each_member's_sign": {"agree": 1, "disagree": 0, "too_close_to_tell": 1}, "on_each_pair's_order": {"agree": 1, "disagree": 0}, "mean_difference": 0.035, "mean_absolute_difference_as_percent_of_the_mean_size": 31.5, "mean_absolute_difference_in_changes_between_members_as_percent_of_their_mean_size": 50.0}, "optB88-vdW against rev-vdW-DF2": {"on_each_member's_sign": {"agree": 2, "disagree": 0}, "on_each_pair's_order": {"agree": 1, "disagree": 0}, "mean_difference": -0.03, "mean_absolute_difference_as_percent_of_the_mean_size": 22.2, "mean_absolute_difference_in_changes_between_members_as_percent_of_their_mean_size": 35.3}, "RPBE against rev-vdW-DF2": {"on_each_member's_sign": {"agree": 2, "disagree": 0}, "on_each_pair's_order": {"agree": 1, "disagree": 0}, "mean_difference": 0.055, "mean_absolute_difference_as_percent_of_the_mean_size": 20.4, "mean_absolute_difference_in_changes_between_members_as_percent_of_their_mean_size": 2.9}}}, {"quantity": "the barrier, as the rise from the reactants to the highest of them, the top and the products, in eV", "methods_and_checks": ["Plane-wave PAW DFT. rev-vdW-DF2 made the structures and vibrations, from starts that learned potentials proposed, and r²SCAN+rVV10, optB88-vdW and RPBE are single points on those structures. optB88-vdW is close kin to rev-vdW-DF2, so their agreement shows little, and RPBE has no dispersion, so it binds large fragments too weakly. A star marks what is adsorbed. Each fragment is alone in its cell on a clean face, where a film that grows is crowded and rough. Energies are electronic, with no zero-point energy unless they say so. Against 15 barriers of small molecules on Ru, Rh, Ir and NiAl, derived from measurements (three are those of functionals that match molecular beams, one of them RPBE), the mean absolute error was 0.41 eV (46% of the mean size) in rev-vdW-DF2, 0.50 (55%) in r²SCAN+rVV10, 0.35 (39%) in optB88-vdW and 0.16 (18%) in RPBE. On average rev-vdW-DF2 put the 7 from the gas 0.56 eV (77%) too low, the 5 splittings on the surface 0.29 eV (31%) too low and the 3 recombinations 0.28 eV (22%) too high. In rev-vdW-DF2, 29 differences between them of over 0.2 eV (0.87 on average) were 58% off, and 86% had the right sign. So rev-vdW-DF2 missed our pass mark (0.2 eV and 25%, with differences under 50% off and 85% right in sign). RPBE met it. Trends between faces are barely tested. No measured case had a halogen, a precursor or a large ligand, or was on Mo or a silicide."], "members": [{"member": "PtSi(011)", "rev-vdW-DF2": 0.84, "r²SCAN+rVV10": 0.85, "optB88-vdW": 0.85, "RPBE": 0.74}, {"member": "θ-CuAl₂(001)", "rev-vdW-DF2": 1.13, "r²SCAN+rVV10": 1.19, "optB88-vdW": 1.13, "RPBE": 1.17}], "agreement": {"margin": 0.05, "all methods but RPBE": {"on_each_member's_sign": {"agree": 2, "disagree": 0}, "on_each_pair's_order": {"agree": 1, "disagree": 0}}, "all methods": {"on_each_member's_sign": {"agree": 2, "disagree": 0}, "on_each_pair's_order": {"agree": 1, "disagree": 0}}, "r²SCAN+rVV10 against rev-vdW-DF2": {"on_each_member's_sign": {"agree": 2, "disagree": 0}, "on_each_pair's_order": {"agree": 1, "disagree": 0}, "mean_difference": 0.035, "mean_absolute_difference_as_percent_of_the_mean_size": 3.6, "mean_absolute_difference_in_changes_between_members_as_percent_of_their_mean_size": 17.2}, "optB88-vdW against rev-vdW-DF2": {"on_each_member's_sign": {"agree": 2, "disagree": 0}, "on_each_pair's_order": {"agree": 1, "disagree": 0}, "mean_difference": 0.005, "mean_absolute_difference_as_percent_of_the_mean_size": 0.5, "mean_absolute_difference_in_changes_between_members_as_percent_of_their_mean_size": 3.4}, "RPBE against rev-vdW-DF2": {"on_each_member's_sign": {"agree": 2, "disagree": 0}, "on_each_pair's_order": {"agree": 1, "disagree": 0}, "mean_difference": -0.03, "mean_absolute_difference_as_percent_of_the_mean_size": 7.1, "mean_absolute_difference_in_changes_between_members_as_percent_of_their_mean_size": 48.3}}}]}